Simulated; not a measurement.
{"formula": "CaSc5Ag6", "space_group": "Immm", "property": "plasma frequency and Fermi velocity", "method": {"name": "r²SCAN", "program": "The DFT code and BoltzTraP2 26.3.1", "known_error": "In our tests on 28 metals, its plasma frequencies missed the measured ones by 13% in the median and were mostly too high, most of all in the magnets Fe and FeSn, at 1.7 and 2.6 times the measured."}, "notes": ["BoltzTraP2 interpolated the bands from 7201 irreducible k-points. The sums over the Fermi surface are at 300 K, without spin–orbit coupling. The plasma frequency is Drude's, unscreened. All electrons are taken to have one mean free path λ, which isn't calculated. Correlations that make electrons heavier are left out."], "values": {"plasma_frequency_eV": 4.29, "rms_fermi_velocity_1e5_m_per_s": 4.46, "resistivity_times_mean_free_path_1e-16_ohm_m2": 12.6, "lowest_plasma_frequency_eV": 3.97, "highest_plasma_frequency_eV": 4.55, "resistivity_times_mean_free_path_along_best_axis_1e-16_ohm_m2": 11.3, "resistivity_times_mean_free_path_along_worst_axis_1e-16_ohm_m2": 14.5}, "structure": {"cell": {"a": 4.878, "b": 6.925, "c": 14.634}, "sites": [["Ca", "2a", 0, 0, 0], ["Sc", "2d", 0.5, 0, 0.5], ["Sc", "4i", 0, 0, 0.3311], ["Sc", "4j", 0.5, 0, 0.164], ["Ag", "4h", 0, 0.2277, 0.5], ["Ag", "8l", 0, 0.2633, 0.1735]], "relaxed_in": "r²SCAN", "starting_structure": "a calculated one from the Alexandria database"}, "ground_state": {"method": "r²SCAN", "program": "dft", "energy_above_hull_meV_per_atom": 24, "magnetic_order": "none"}, "notes_on_the_results": {"notes": ["The plasma frequency is 4.55 eV along b, 4.35 along a and 3.97 along c, with a root mean square of 4.29. On their own k-mesh, these sums have 0.73 states per eV and atom at the Fermi level.", "The resistivity times λ is 11.3 × 10⁻¹⁶ Ω m² along b, 12.3 along a and 14.5 along c, with a harmonic mean of 12.6."]}, "run_times": {"this_property": ["r²SCAN single point with band energies, 21 runs (12 atoms, 200 k-points): from 10 s (bands at 65 k-points) to 47 s (bands at 900 k-points) on 16 vCPUs (AMD EPYC), summing to 11 min.", "BoltzTraP2, band interpolation and Boltzmann transport, 5 runs (12 atoms, 9 bands): from 4 s (65 irreducible k-points) to 36 s (2,428 irreducible k-points) on 4 vCPUs (AMD EPYC), summing to 64 s.", "BoltzTraP2, band interpolation and Boltzmann transport (12 atoms, 9 bands, 7,201 irreducible k-points): 3.6 min on 32 vCPUs (AMD EPYC).", "Together these used 4.9 vCPU-hours."]}}